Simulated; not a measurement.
{"formula": "LaTaON2", "space_group": "P1", "property": "spin–orbit splittings at the band edges", "method": {"name": "r²SCAN with spin–orbit coupling", "program": "dft", "known_error": "In our tests on 11 semiconductors with no atom heavier than tellurium, r²SCAN's split-off energies were typically 5% under the measured ones (in Carrier and Wei, arXiv:cond-mat/0403409), while its gaps are usually too narrow, and its spin splittings have had only one test against measurement (Sakano et al., arXiv:1205.3005)."}, "notes": ["The bands, and so the gap, were made self-consistent with spin–orbit coupling, with no atom moved.", "Coordinates of k are in the reciprocal axes of the conventional cell.", "The remaining notes are on the crystal's structure and ground state.", "The gap in r²SCAN is typically 20 to 30% too narrow, by our tests."], "caution": "Some of these results are doubtful; see the notes after them.", "structure": {"cell": {"a": 5.764, "b": 9.883, "c": 9.885, "alpha": 108.97, "beta": 90.03, "gamma": 90.04}, "sites": [["La", "1a", 0, 0, 0], ["La", "1a", 0.0024, 0.5029, 0.5033], ["La", "1a", 0.4836, 0.7467, 0.745], ["La", "1a", 0.4877, 0.2481, 0.2481], ["La", "1a", 0.4984, 0.4823, 0.9823], ["La", "1a", 0.5035, 0.9808, 0.4809], ["La", "1a", 0.9838, 0.234, 0.7333], ["La", "1a", 0.9869, 0.7385, 0.2375], ["Ta", "1a", 0.0036, 0.3776, 0.1215], ["Ta", "1a", 0.0071, 0.1151, 0.3694], ["Ta", "1a", 0.0065, 0.8656, 0.6061], ["Ta", "1a", 0.474, 0.1131, 0.872], ["Ta", "1a", 0.5042, 0.3621, 0.6047], ["Ta", "1a", 0.5064, 0.611, 0.3667], ["Ta", "1a", 0.5059, 0.8756, 0.1174], ["Ta", "1a", 0.9737, 0.612, 0.872], ["O", "1a", 0.2195, 0.7739, 0.9666], ["O", "1a", 0.252, 0.5351, 0.7283], ["O", "1a", 0.4013, 0.7437, 0.2345], ["O", "1a", 0.4048, 0.2597, 0.7489], ["O", "1a", 0.7157, 0.0161, 0.7074], ["O", "1a", 0.7541, 0.2535, 0.9483], ["O", "1a", 0.9011, 0.2314, 0.2217], ["O", "1a", 0.9049, 0.747, 0.7366], ["N", "1a", 0.057, 0.9985, 0.4926], ["N", "1a", 0.0614, 0.4971, 0.9909], ["N", "1a", 0.2098, 0.2773, 0.4809], ["N", "1a", 0.2102, 0.4823, 0.2694], ["N", "1a", 0.2207, 0.9862, 0.7662], ["N", "1a", 0.2442, 0.0184, 0.2228], ["N", "1a", 0.2471, 0.7348, 0.5146], ["N", "1a", 0.2566, 0.2334, 0.0173], ["N", "1a", 0.5562, 0.4927, 0.4879], ["N", "1a", 0.5625, 0.9901, 0.9827], ["N", "1a", 0.7102, 0.4984, 0.205], ["N", "1a", 0.7115, 0.2157, 0.4969], ["N", "1a", 0.7217, 0.7154, 0.9996], ["N", "1a", 0.7447, 0.7587, 0.461], ["N", "1a", 0.7445, 0.965, 0.2507], ["N", "1a", 0.7568, 0.4678, 0.7479]], "relaxed_in": "r²SCAN", "starting_structure": "a calculated one from the Open Quantum Materials Database"}, "values": {"r²SCAN_gap_without_the_coupling_eV": 1.68, "r²SCAN_gap_with_the_coupling_eV": 1.63, "valence_top_at": "near k = (0.02, 0.1, −0.06)", "conduction_bottom_at": "near k = (0.02, 0, 0)", "valence_spin_splitting_meV": 3, "valence_spin_splitting_coefficient_α_eV_Å": "under 0.05", "conduction_spin_splitting_meV": 12, "conduction_spin_splitting_coefficient_α_eV_Å": 0.28}, "measured": ["Measured on LaTaON2 (monoclinic perovskite, C2/m): band gap 1.95 eV (powder, UV-vis diffuse reflectance).", "Measured on LaTaON2 (phase not stated): optical gap 2.0 eV (powder, diffuse reflectance onset).", "Measured on LaTaON2 (perovskite): optical gap 2.0 eV (powder, 298 K, diffuse reflectance onset)."], "ground_state": {"method": "r²SCAN", "program": "dft", "energy_above_hull_meV_per_atom": 0, "magnetic_order": "none"}, "notes_on_the_results": {"notes": ["Without the coupling, the conduction edge at Γ has three levels within 198 meV. With it, the second pair of levels there lies 132 meV higher than the first, and the third 302 meV higher. The closest fit to one threefold level has a split-off energy of 196 meV, with the reverse of the coupling's sign in p orbitals. That doesn't count as a value, since they may be unrelated f levels of La.", "Without the coupling, the valence edge isn't a threefold level that lies clear of the other bands, so it gets no split-off energy.", "Spins at the valence edge: the band's two branches lie 2.9 meV apart. The edge lies 0.073 Å⁻¹ from Γ, where time reversal makes them meet, and under 1 meV higher than the band there. Near Γ they have no splitting that is linear in k, or one with a coefficient under 0.05 eV Å. The fit gives about 0.042, which is too small to be resolved here.", "Spins at the conduction edge: the band's two branches lie 12 meV apart. The edge lies 0.023 Å⁻¹ from Γ, where time reversal makes them meet, and 3.3 meV lower than the band there. Near Γ they part by 2αk, with a linear coefficient α of 0.28 eV Å roughly across [1 2 −3] and next to nothing along it. The spins turn the opposite way to k as k goes round the point, in Dresselhaus's pattern. Their component along any one axis makes up at most 57% of their squared length, with each direction of k weighted by its splitting squared. Rashba's pattern makes up 7% of the spins' squared length, with the same weights.", "The remaining notes are on the crystal's structure and ground state.", "Learned potentials relaxed some other structures of this formula and put them higher, and DFT didn't calculate them, so one may still be lower."]}, "run_times": {"this_property": ["r²SCAN+SOC single point with band energies (40 atoms, 16 k-points, with a search for the band edges over many further k-points): 9.0 min on 16 vCPUs (Intel Xeon)."]}}